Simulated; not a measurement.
{"formula": "K2Mg(CO3)2", "space_group": "R-3m", "property": "relaxed structure and ground state", "method": {"name": "BEEF-vdW", "program": "VASP 6.6.1", "in_general": "The crystal is relaxed with density functional theory in VASP, a plane-wave PAW code, using BEEF-vdW, a nonlocal van der Waals functional that was trained on molecules, solids and surfaces, with spin. DFT starts from a learned potential's guess (PET-MAD or PET-OMat) where that lies near the starting structure, and from the starting structure too where the guess goes far. A few collinear magnetic orders are tried wherever a moment survives, and the relaxation keeps the starting symmetry unless such an order lowers it. All this is at 0 K, for perfectly ordered crystals, without zero-point energy, spin–orbit coupling or a Hubbard U. VASP gives the energies, forces and stresses, and our own optimiser moves the atoms and the cell, with the stress corrected for the finite cutoff."}, "structure": {"cell": {"a": 5.234, "c": 17.905}, "sites": [["K", "6c", 0, 0, 0.2115], ["Mg", "3a", 0, 0, 0], ["C", "6c", 0, 0, 0.4024], ["O", "18h", 0.1432, 0.8568, 0.5961]], "relaxed_in": "BEEF-vdW", "starting_structure": "a calculated one from the Materials Project", "before_relaxation": {"space_group": "R-3m", "cell": {"a": 5.16, "c": 17.102}, "sites": [["K", "6c", 0, 0, 0.2105], ["Mg", "3a", 0, 0, 0], ["C", "6c", 0, 0, 0.4041], ["O", "18h", 0.1446, 0.8554, 0.5947]]}}, "values": {"volume_Å3_per_atom": 12.87, "density_g_per_cm3": 2.61, "formation_energy_eV_per_atom": -1.928, "band_gap_eV": 4.29, "least_direct_gap_eV": 4.29, "magnetic_order": "none"}, "notes_on_the_results": {"notes": ["Relaxed K₂Mg(CO₃)₂: space group R-3m, 11 atoms in the primitive cell, 12.87 Å³ per atom, 2.61 g/cm³", "Neighbours: K has 9 O (6 at 2.78 and 3 at 3.06 Å), 4 C (3 at 3.17 and 1 at 3.42 Å) and 3 K at 3.42 Å [3 more C at 3.95 Å]. Mg has 6 O at 2.14 Å [MgO₆ octahedron]. C has 3 O at 1.30 Å and 4 K (3 at 3.17 and 1 at 3.42 Å). O has 1 C at 1.30 Å, 1 Mg at 2.14 Å and 3 K (2 at 2.78 and 1 at 3.06 Å). The shortest K–Mg distance is 3.73 Å.", "Formation energy: −1.928 eV per atom, from bcc K (space group Im-3m), hcp Mg (space group P6_3/mmc), graphite (space group P6_3/mmc) and O₂ molecules.", "Magnetism: no moments survive from a start with parallel spins.", "Band gap (BEEF-vdW): 4.29 eV, direct, at Γ."]}, "run_times": {"this_calculation": ["VASP, BEEF-vdW single point, 2 runs (11 atoms): 38 s (196 k-points) and 41 s (50 k-points, spin-polarised, light settings) on 16 vCPUs.", "The learned potential PET-OMat, finite-difference Hessian to precondition DFT's relaxation (11 atoms): 13 s on 4 vCPUs (AMD EPYC).", "VASP, BEEF-vdW relaxation (11 atoms, 50 k-points, 3 steps): 1.8 min on 16 vCPUs (AMD EPYC).", "VASP, BEEF-vdW single point with band energies (11 atoms, 108 k-points, bands at 73 k-points): 1.8 min on 16 vCPUs (AMD EPYC).", "Together these used 80 vCPU-minutes."]}}